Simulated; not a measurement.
{"formula": "Li2C2N8·2H2O", "space_group": "P-1", "property": "quasiparticle band gap", "method": {"name": "G₀W₀ from r²SCAN, without phonons or spin–orbit coupling", "program": "dft", "known_error": "In our tests on 11 crystals to which it gave over 7 eV, G₀W₀ from r²SCAN missed the measured band gap by 0.45 eV on average and by up to 0.9, and was too wide in all five oxides and too narrow in three of four fluorides."}, "notes": ["Excitons absorb light below this gap: by some tens of meV in a covalent semiconductor, by up to several tenths of an eV in an oxide, and by 1 to 4 eV where molecular ions or separate groups, such as NO₂⁻ or VO₄³⁻, hold them.", "The DFT code gives the quasiparticle levels, and our own scripts extrapolate them in plane waves and k-points and interpolate them onto a denser mesh of k-points.", "Coordinates of k are in the reciprocal axes of the conventional cell."], "caution": "Some of these results are doubtful; see the notes after them.", "values": {"band_gap_eV": 7.29, "gap_type": "indirect", "valence_top_at": "zone-boundary point k = (0, 0.5, 0)", "conduction_bottom_at": "zone-boundary point k = (0.5, 0.5, 0.5)", "least_direct_gap_eV": 7.51, "least_direct_gap_at": "zone-boundary point k = (0.5, 0.5, 0.5)", "numerical_error_eV": 0.06, "quasiparticle_weight_at_valence_top": 0.81, "quasiparticle_weight_at_conduction_bottom": 0.82, "gap_between_the_same_states_in_r²SCAN_eV": 4.64, "gap_between_the_same_states_with_bare_exchange_eV": 12.1}, "structure": {"cell": {"a": 3.322, "b": 7.319, "c": 7.391, "alpha": 83.17, "beta": 87.87, "gamma": 80.76}, "sites": [["Li", "2i", 0.0634, 0.133, 0.2806], ["C", "2i", 0.0447, 0.5784, 0.4377], ["O", "2i", 0.4629, 0.7709, 0.8414], ["N", "2i", -0.0026, 0.7542, 0.4775], ["N", "2i", 0.1125, 0.8517, 0.3259], ["N", "2i", 0.1874, 0.5664, 0.2673], ["N", "2i", 0.2259, 0.7398, 0.2015], ["H", "2i", 0.4027, 0.7683, 0.9742], ["H", "2i", 0.4324, 0.3597, 0.1799]], "relaxed_in": "r²SCAN+rVV10", "starting_structure": "a calculated one from the Materials Cloud three-dimensional crystals database, as copied in the data set Massive Atomic Diversity"}, "ground_state": {"method": "r²SCAN+rVV10", "program": "dft", "energy_above_hull_meV_per_atom": 181, "band_gap_eV": 4.62, "magnetic_order": "none"}, "notes_on_the_results": {"notes": ["G₀W₀ starts from r²SCAN without rVV10, whose gap on this structure is 4.63 eV.", "In r²SCAN+rVV10 the valence-band top is at a point near k = (0.14, −0.43, 0.17), where G₀W₀'s band is too near its own top to tell which is higher.", "On 32 k-points, with the screening and the empty bands cut off at 100 eV, G₀W₀'s gap is an unconverged 7.28 eV. Extrapolating the mesh, from 20 and 32 points, changes that by −0.01 eV. Extrapolating the basis, by runs with harder PAW files and cutoffs of up to 260 eV on a coarser mesh, and by a remainder that is fitted to higher cutoffs in small cells, changes it by +0.02 eV. The numerical error is about ±0.06 eV, mostly from the basis."]}, "run_times": {"this_property": ["G₀W₀@r²SCAN quasiparticle energies with their ground state, 5 runs (18 atoms): from 5 s (3 k-points, 435 bands, 100 eV screening cutoff) to 34 s (3 k-points, 1,711 bands, 260 eV screening cutoff) on 4 vCPUs (AMD EPYC), summing to 87 s.", "G₀W₀@r²SCAN quasiparticle energies with their ground state (18 atoms, 32 k-points, 435 bands, 100 eV screening cutoff): 9 s on 16 vCPUs (AMD EPYC).", "r²SCAN+rVV10 single point with band energies (18 atoms, 56 k-points, bands at 22 k-points): 5 s on 16 vCPUs (Intel Xeon).", "Together these used 9.5 vCPU-minutes."]}}